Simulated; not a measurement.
{"formula": "TlHg2MoF6", "space_group": "Immm", "property": "effective masses", "method": {"name": "r²SCAN+U without spin–orbit coupling or phonons, as the bare bands' conductivity masses, averaged over each edge's carriers at 300 K", "program": "The DFT code and BoltzTraP2 26.3.1"}, "notes": ["A carrier's mass is the harmonic mean over directions.", "The distance to the next band is the least at one k-point, among the states within 0.1 eV of the edge.", "A density-of-states mass is that of one band with both spins which would hold as many carriers.", "Spin–orbit coupling on its heavy atoms can change the masses markedly.", "The moments are held in their order, which a real crystal may have lost at 300 K. Another order, even of nearly the same energy, can halve or double a heavy mass.", "These masses can depend strongly on the U, and with the same U two codes differed by a quarter in one of our tests. Real carriers in such a crystal may hop as small polarons, which are left out.", "Coordinates of k are in the reciprocal axes of the conventional cell.", "The remaining notes are on the crystal's structure and ground state.", "The gap in r²SCAN+U may be too narrow, but a U on Mo or W can also open a gap in a crystal that is really a metal.", "r²SCAN+U can choose the wrong magnetic order, or give one to a crystal that really has none.", "A U can give moments to a compound with one d electron that really has none, as it does the metal SrVO₃, and VO₂, whose ions really pair."], "caution": "Some of these results are doubtful; see the notes after them.", "structure": {"cell": {"a": 6.015, "b": 7.496, "c": 9.509}, "sites": [["Tl", "2a", 0, 0, 0], ["Hg", "4j", 0.5, 0, 0.1957], ["Mo", "2c", 0.5, 0.5, 0], ["F", "4i", 0, 0, 0.2986], ["F", "8n", 0.2724, 0.3275, 0]], "relaxed_in": "r²SCAN+U (U = 2.7 eV on Mo)", "starting_structure": "a calculated one from the Alexandria database"}, "values": {"electron_mass_mₑ": 11, "electron_masses_by_direction_mₑ": {"along a": 7.0, "along c": 12, "along b": 22}, "electron_density_of_states_mass_mₑ": 7.7, "effective_density_of_conduction_states_at_300_K_per_cm3": 5.3e+20, "conduction_bottom_at": "Γ", "distance_to_the_next_conduction_band_of_its_spin_eV": 0.02, "distance_to_the_conduction_bottom_of_the_other_spin_eV": 0.58, "hole_mass_mₑ": 2.8, "hole_masses_by_direction_mₑ": {"along a": 1.7, "along c": 3.5, "along b": 4.6}, "hole_density_of_states_mass_mₑ": 2.6, "effective_density_of_valence_states_at_300_K_per_cm3": 1.1e+20, "valence_top_at": "zone-boundary point k = (0.5, 0.5, 0.5)", "distance_to_the_next_valence_band_of_its_spin_eV": 0.34, "distance_to_the_valence_top_of_the_other_spin_eV": 0.1}, "ground_state": {"method": "r²SCAN+U", "program": "dft", "energy_above_hull_meV_per_atom": 101, "magnetic_order": "ferromagnetic", "kind_of_order_is_decided_in_this_method": false}, "notes_on_the_results": {"notes": ["The remaining notes are on the crystal's structure and ground state.", "The magnetic order is undecided, since the lowest states are too close to rank with confidence.", "The gap depends on the order: in r²SCAN+U and on the same k-points, another state, with opposed spins and no net moment, has a gap that is 0.10 eV wider."], "on_the_method": {"known_error": "We have no test on magnets or on bands as narrow as its electrons', whose masses depend strongly on the functional and the U, and whose real carriers often hop as small polarons."}}, "run_times": {"this_property": ["r²SCAN+U single point with band energies, 5 runs (10 atoms, 192 k-points, spin-polarised): from 12 s (bands at 88 k-points) to 42 s (bands at 283 k-points) on 16 vCPUs (Intel Xeon), summing to 2.3 min.", "BoltzTraP2, band interpolation and Boltzmann transport (10 atoms, 7 bands, 385 irreducible k-points): 6 s on 4 vCPUs (AMD EPYC).", "Together these used 37 vCPU-minutes."]}}